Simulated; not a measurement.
{"formula": "ZnSe", "space_group": "F-43m", "property": "point defect", "of": {"defect": "F on Se's site"}, "method": {"name": "DD-RSH-CAM supercell at one k-point, with the atoms relaxed from where r²SCAN left them after a search in PBEsol, and corrected for its size, with r²SCAN's changes of energy in a larger supercell of 128 atoms", "program": "VASP 6.6.1, with our DFT code for the band gap and the permittivities, and pydefect 0.10.1 for the correction", "known_error": "Seventeen donors' levels were 0.19 eV from measured ones on average, but the six deeper than 0.1 eV were 0.4 off and the worst 1.7; those tests had no larger supercell and no relaxation in the hybrid."}, "notes": ["Charges from +1 to −1 were calculated, in a supercell of 54 atoms whose images lie 12.0 Å apart. There, at one mean-value k-point, away from Γ, VASP relaxed nine defect structures with PBEsol, and then, with r²SCAN, the best at each charge that the defect held. A relaxation stops, often at its first step in the second functional, once it is predicted to gain under 4 meV more in the first or 8 meV in the second, and that gain is counted. One that runs out of steps may have up to 50 meV left. The size correction (after Kumagai and Oba) uses a static permittivity of 9.5.", "Only the nearest neighbours are listed, so longer bonds may be left out.", "The remaining notes are on the crystal's structure and ground state.", "The gap in r²SCAN is typically 20 to 30% too narrow, by our tests."], "structure": {"cell": {"a": 5.666}, "sites": [["Zn", "4a", 0, 0, 0], ["Se", "4c", 0.25, 0.25, 0.25]], "relaxed_in": "r²SCAN", "starting_structure": "a measured one from the Crystallography Open Database"}, "values": {"host_band_gap_eV": 3.06, "stable_charges": [1, -1], "transition_levels": [{"charges": "+1/-1", "above_valence_band_eV": 2.5, "below_conduction_band_eV": 0.55}]}, "ground_state": {"method": "r²SCAN", "program": "our DFT code", "energy_above_hull_meV_per_atom": 0, "magnetic_order": "none"}, "notes_on_the_results": {"notes": ["VASP then relaxed the perfect cell and four of the defect's structures in DD-RSH-CAM, on the same lattice. The perfect cell's atoms hardly moved. The valence-band top is the perfect cell's highest level, moved by r²SCAN's step from its k-point to the true top, and the gap of 3.1 eV is DD-RSH-CAM's by our DFT code. DD-RSH-CAM's share of exact exchange falls from 100% at short range to 16% at long range, which is the inverse of the crystal's electronic permittivity, and is half way between at 0.4 Å.", "With r²SCAN, VASP also relaxed the states that are stable or nearly so in a larger supercell, of 128 atoms whose images lie 16.0 Å apart, and corrected them likewise. That changed their energies by +0.02 eV at +1, +0.04 eV at 0 and −0.02 eV at −1. DD-RSH-CAM wasn't run in that cell, and its energies at those charges are given the same changes.", "As the Fermi level rises through the gap, the defect's charge goes from +1 to −1. (+1/−1) lies 2.50 eV above the valence-band top and 0.55 eV below the conduction-band bottom. It takes more than one electron at once (negative U), and there the charge 0 lies 0.37 eV higher.", "Counting from the valence-band top, the study from r²SCAN's energies, in HSE06's gap of 2.4 eV, has (+1/−1) at 1.97 eV. That puts (+1/−1) 0.45 eV below HSE06's conduction-band bottom.", "At a charge of +1, it has 2 Zn at 2.01 Å, where Se had 4 Zn at 2.45 Å (of which 2 Zn are now 3.27 to 3.37 Å away), and lies 0.6 Å off the site. At a charge of −1, it has 2 Zn at 1.96 Å, where Se had 4 Zn at 2.45 Å (of which 2 Zn are now 2.77 to 2.92 Å away), and lies 1.1 Å off the site, and one Zn atom has moved 0.9 Å towards the defect's site.", "The defect's own relaxation in DD-RSH-CAM gained 0.02 eV at +1, 0.04 eV at 0 and 0.04 eV at −1.", "The following capture's numbers are only for information, and aren't settled, since one of its two states isn't counted as stable. At a charge of −1 the defect can capture a hole from the valence-band top, which frees 2.13 eV. The atoms then move, by 6.9 amu^½ Å in mass-weighted distance, and give 0.83 eV to phonons, so the emission peaks at 1.30 eV. Of that relaxation, 0.09 eV is the correction for the cell's size, mostly for the ions' polarisation beyond it. The motion and its forces are only those within the cell. By the forces that set off that motion, the phonons' mean energy is 22 meV, and so the Huang–Rhys factor is 38. That makes the band 0.31 eV wide at half its height in the cold, and 0.50 eV at 300 K. The two states' parabolas cross 0.51 eV up, which is the classical barrier to capture without light. Any error in DD-RSH-CAM's gap passes into these energies. This capture is at the level (0/−1), 2.13 eV above the valence-band top and 0.93 eV below the conduction-band bottom. That isn't among the levels above, since the state at a charge of 0 misses being stable by 0.37 eV where it comes nearest. In that state, with one unpaired electron and 46% of the atoms' spin on two Zn, it has 2 Zn at 2.01 Å, where Se had 4 Zn at 2.45 Å (of which 2 Zn are now 2.76 Å away), and lies 0.7 Å off the site."]}, "run_times": {"this_property": ["Our DFT code, r²SCAN DFPT permittivity and Born charges with their ground state (2 atoms, 7×7×7 k-mesh, 10×10×10 k-mesh for the density and further k-points of its own for the field's response): 10 s on 4 vCPUs (Intel Xeon).", "Our DFT code, RPA@r²SCAN dielectric matrix at one q-point with its ground state (2 atoms, 2×2×2 k-mesh, 408 empty bands, 150 eV screening cutoff): 2 s on 4 vCPUs (AMD EPYC).", "Our DFT code, DD-RSH-CAM single point (2 atoms, 6×6×6 k-mesh): 6 s on 16 vCPUs (AMD EPYC).", "Our DFT code, r²SCAN single point (2 atoms, 6×6×6 k-mesh): 4 s on 4 vCPUs (Intel Xeon).", "Our DFT code, HSE06 single point (2 atoms, 6×6×6 k-mesh): 4 s on 16 vCPUs (Intel Xeon).", "Our DFT code, r²SCAN single point with band energies (2 atoms, 7×7×7 k-mesh, bands at 4 k-points): 4 s on 4 vCPUs (Intel Xeon).", "Our DFT code, r²SCAN DFPT Γ-point phonons, permittivity and Born charges with their ground state (2 atoms, 7×7×7 k-mesh, 10×10×10 k-mesh for the density and further k-points of its own for the field's response): 21 s on 4 vCPUs (Intel Xeon).", "pydefect, finite-size charge corrections, 17 runs: 2 to 4 s each on 4 vCPUs, summing to 40 s.", "Its runs, timed or not, include those on the perfect crystal, and the semilocal search for the defect's structures."]}}